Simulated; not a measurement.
{"formula": "RuAl6", "space_group": "Cmcm", "property": "optical response and colour of a metal", "method": {"name": "r²SCAN", "program": "dft", "known_error": "In our tests on 21 metals, its reflectance near 633 nm missed the measured one by 4 percentage points in the median, but by 19 to 28 in copper, TiN and AuAl₂, and in an earlier test by 38 in VN."}, "notes": ["The spectrum is that of independent particles, without local fields or spin–orbit coupling. The free electrons' damping isn't calculated, but taken as 0.1 eV. The transitions between bands are smeared by 0.1 eV, and their lifetimes, which would smooth peaks and dips, are left out.", "A reflectance is a flat surface's at normal incidence, and the colour is that of its mirror reflection in daylight. They and ε are means over polarisations. The film is free-standing and has that mean ε, and the sunlight is AM1.5G. The sphere is far smaller than the wavelength, and a value for a range is a mean over photon energy.", "The lowest plasmon is taken as the first energy at which ε₁ rises through zero with an ε₂ under 2, or under 5 if that zero is sharp. The strongest peak of energy loss can lie far higher. Over 8 eV ε₁ often grazes zero, so the plasmon can be many eV wide, and another zero could have counted. Its energy hasn't been tested against measurement."], "values": {"unscreened_plasma_energy_of_free_electrons_eV": 3.36, "least_unscreened_plasma_energy_over_polarisations_eV": 1.94, "polarisation_of_plasmon_and_onset": "along b", "lowest_plasmon_eV": 18.29, "interband_onset_eV": null, "reflectance_percent": {"450 nm": 60, "550 nm": 60, "633 nm": 59, "650 nm": 59}, "permittivity_at_633_nm": {"ε1": 8.4, "ε2": 35}, "interband_ε2": {"0.5 eV": 65, "0.75 eV": 41, "1 eV": 34, "1.25 eV": 34, "1.5 eV": 32, "2 eV": 34, "3 eV": 27, "5 eV": 9.1}, "colour_CIELAB": {"L*": 82, "a*": -1, "b*": 0, "C*": 1}, "sunlight_absorbed_by_an_opaque_piece_percent": 39, "daylight_through_a_10_nm_film_percent": 12, "width_of_hyperbolic_range_eV": 0.0, "absorption_of_a_small_sphere_in_water_um2_per_um3": {"400 to 700 nm": 8.2, "700 to 1350 nm": 3.5}, "mean_interband_ε2_from_800_to_2500_nm": 39}, "structure": {"cell": {"a": 7.465, "b": 6.505, "c": 8.945}, "sites": [["Ru", "4c", 0, 0.0349, 0.25], ["Al", "8e", 0.1806, 0, 0], ["Al", "8f", 0, 0.3577, 0.0988], ["Al", "8g", 0.1805, 0.7007, 0.25]], "relaxed_in": "r²SCAN", "starting_structure": "a calculated one from the Materials Project"}, "ground_state": {"method": "r²SCAN", "program": "dft", "energy_above_hull_meV_per_atom": 0, "magnetic_order": "none"}, "notes_on_the_results": {"notes": ["The free electrons' plasma energy is 3.36 eV (1.9 along a, 4.2 along b and 3.5 along c). The plasmon is given for light polarised along b, where the crystal conducts best. That polarisation's ε₁ first rises through zero at 1.23 eV, but with an ε₂ of 26 that is too damped to count as a plasmon. The lowest zero that is sharp, or has little loss, is the plasmon at 18.29 eV.", "For light polarised along b, the ε₂ of the transitions between bands is already over 1 at 0.3 eV, the lowest energy that is looked at, so no onset is given. A clear window, in which it stays under 1 just above the plasmon, is looked for only where the plasmon lies under 5 eV.", "At 633 nm, depending on the polarisation, it reflects 59% along a, 57% along b and 62% along c, a contrast of 5 points.", "The absorption of a small sphere of it in water has no strong, clear peak between 0.5 and 5 eV, but rises to 43 μm² per μm³ by 5 eV. The sphere's plasmon needs ε₁ near −3.5 and a small ε₂.", "From 0.3 eV, the lowest energy that is looked at, to 1.22 eV, ε₁ is negative for one polarisation and positive for another, and that is the widest of several such stretches. But to count as hyperbolic it has to be larger in size than ε₂ in both, and no such range is 0.05 eV wide. Within that stretch it comes nearest at 0.68 eV, where ε is 31 + 24i along a, −42 + 62i along b and 0.69 + 63i along c."]}, "run_times": {"this_property": ["r²SCAN single point with independent-particle optics (14 atoms, 288 k-points, 76 empty bands): 21 min on 4 vCPUs (Intel Xeon)."]}}